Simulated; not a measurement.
{"material": "AlTi4N3", "space_group": "P6_3/mmc (194)", "method": "Plane-wave PAW DFT in our DFT code, on a perfect, fully ordered crystal, which may really be disordered, or stable only at another pressure or temperature. The main method, r²SCAN, relaxed it at 0 K within its space group, and searched its primitive cell for a lower electronic or magnetic state. Its Fermi surface is in r²SCAN, PBEsol, LAK (the meta-GGA of Lebeda, Aschebrock and Kümmel) and HSE06, all from that structure and any moments, with no further search. Spin–orbit coupling is left out unless it's named. The interpolated bands were cut into sheets at a row of energies, for a thermal mean at 295 K, and Chambers's formula was summed over the electrons' semiclassical orbits on them, without magnetic breakdown. Except in any section on phonons, the scattering isn't calculated. Every state is assumed to have either the same mean free path λ or the same relaxation time, whose size then cancels from the weak-field Hall coefficient. The Hall tensors for assumed scattering in r²SCAN, PBEsol, LAK and HSE06, at 295 K, and any bands' parts of them, come instead from further runs, in which our own code summed the weak-field limit of Chambers's formula over the sheets' triangles, with no orbits. Those sheets were cut at the usual accuracy.", "definitions": "The Hall tensor R is that of E = (R B) × J, and is negative for electrons. Its mean is a third of its trace. The Hall density is 1/|eR|, from that mean, and counts the carriers only for a single round pocket. ρλ is the resistivity times an equal path, and its mean is that of the mean conductivity. The Hall mobility is the size of the mean R over the mean resistivity, so in an anisotropic metal it mixes directions. It's left out where the anisotropy is extreme, or puts it above the mobility for every choice of axes. The ballistic conductance is per area of the named plane. x lies along a, y in the plane of a and b, and z at right angles to both.", "tests": "Our tests, as shares of a Hall tensor's largest component (or of 0.5e-10 m³/C, if that is more), for assumed scattering: in the main method, finer meshes and sheets moved about 4,000 metals' tensors at 0 K by a median 0.3%, about one in 100 by over 10%, and the worst by 56%. Our own sum over the triangles stands in for the orbits where the usual sheets failed, where ρλ differs over tenfold between directions, or where the tensors at 0 and 295 K lie very far apart. In PBEsol, VASP with BoltzTraP2 repeated 131 cells of up to 8 atoms within a median 2.5% for equal paths and 5% for equal times, though a tenth were over about 20% off, and the worst 73%. The finer settings moved the mean transverse magnetoresistance at 100 T nm by a median 0.3% of itself and up to 20%, where it's over 0.001%. HSE06's k-mesh is twice as coarse as the others', and neither it nor the phonons' meshes were tested.", "lab_check": "Our Hall coefficients missed their lab check, which was fixed beforehand for equal paths. In 15 nonmagnetic compounds at room temperature, two of them silicides and none an aluminide, the main method's differed from the measured ones by a median 59%, with one sign wrong, and 5 of 14 elements' signs were wrong too. For equal times the compounds' differed by 57%, with no sign wrong. With the phonons' own scattering they differed by 39%, with no sign wrong, in the 14 that gave a value. Most of the measurements are of films or were read off figures, and three doubtful ones were left out. Other studies of three of our worst misses, which we looked for only afterwards, differ from those used by up to tenfold and lie nearer to ours, so these figures may overstate our errors up to twofold.", "doubts": ["Some of these results are doubtful; see the notes after them."], "with_the_phonons'_scattering": "Its phonons weren't calculated, so its stability is unchecked too.", "Hall_coefficient_at_295_K_for_assumed_scattering_1e-10_m3_C": {"r²SCAN": {"equal_mean_free_paths": {"field along a": 4.88, "field along c": -20.8, "mean": -3.68}, "equal_relaxation_times": {"field along a": -21.5, "field along c": -33.9, "mean": -25.7}}, "PBEsol": {"equal_mean_free_paths": {"field along a": 5.58, "field along c": -20.2, "mean": -3.03}, "equal_relaxation_times": {"field along a": -23.0, "field along c": -35.7, "mean": -27.2}}, "LAK": {"equal_mean_free_paths": {"field along a": 3.19, "field along c": -17.0, "mean": -3.55}, "equal_relaxation_times": {"field along a": -21.0, "field along c": -29.9, "mean": -24.0}}, "HSE06": {"equal_mean_free_paths": {"field along a": 8.12, "field along c": 7.93, "mean": 8.06}, "equal_relaxation_times": {"field along a": -15.9, "field along c": -3.95, "mean": -11.9}}}, "its_mean_for_equal_paths": {"sign": "The methods disagree on its sign.", "range_across_methods_1e-10_m3_C": 11.7, "as_percent_of_their_mean_size": 260.0, "equal_times_give_the_opposite_sign_in": ["HSE06"]}, "from_that_mean": {"r²SCAN": {"sign": "as of electrons", "Hall_density_1e22_per_cm3": 1.69, "Hall_density_per_atom": 0.191, "Hall_mobility_for_each_nm_of_path_cm2_V_s": 0.696}, "PBEsol": {"sign": "as of electrons", "Hall_density_1e22_per_cm3": 2.06, "Hall_density_per_atom": 0.232, "Hall_mobility_for_each_nm_of_path_cm2_V_s": 0.54}, "LAK": {"sign": "as of electrons", "Hall_density_1e22_per_cm3": 1.76, "Hall_density_per_atom": 0.198, "Hall_mobility_for_each_nm_of_path_cm2_V_s": 0.707}}, "by_band_in_r²SCAN_for_equal_paths": {"about": "The bands near the Fermi level, upwards in energy, but for those with next to no part. Two that a screw axis sticks together on a face of the zone count as one.", "bands": [{"percent_of_the_conductivity": 0.0, "part_of_the_mean_Hall_coefficient_1e-10_m3_C": 0.122}, {"percent_of_the_conductivity": 51.0, "part_of_the_mean_Hall_coefficient_1e-10_m3_C": 35.9}, {"percent_of_the_conductivity": 48.9, "part_of_the_mean_Hall_coefficient_1e-10_m3_C": -39.7}]}, "magnetoresistance": {"about": "The rise of the resistivity in a field, in % and to no finer than 0.001, for equal paths. It depends only on the field times the path. A mean is over fields and currents along x, y and z. These values have no lab check.", "transverse_mean": {"r²SCAN": {"100 T nm": 4.9, "1000 T nm": 120.0}, "PBEsol": {"100 T nm": 5.1, "1000 T nm": 130.0}, "LAK": {"100 T nm": 4.7, "1000 T nm": 120.0}, "HSE06": {"100 T nm": 4.9, "1000 T nm": 130.0}}, "longitudinal_mean": {"r²SCAN": {"100 T nm": 1.2, "1000 T nm": 21.0}, "PBEsol": {"100 T nm": 1.3, "1000 T nm": 20.0}, "LAK": {"100 T nm": 1.2, "1000 T nm": 21.0}, "HSE06": {"100 T nm": 1.2, "1000 T nm": 21.0}}, "in_r²SCAN_at_100_T_nm": {"field along x": {"current along x": 1.5, "current along y": 3.9, "current along z": 2.9}, "field along y": {"current along x": 3.9, "current along y": 1.5, "current along z": 2.9}, "field along z": {"current along x": 7.9, "current along y": 7.9, "current along z": 0.7}}}, "Fermi_surface": {"r²SCAN": {"rho_lambda_1e-16_ohm_m2": {"along a": 54.2, "along c": 50.6, "mean": 52.9}, "mean_speed_1e5_m_s": 3.16, "ballistic_conductance_1e15_S_m2": {"(0001)": 0.134, "(10-10)": 0.137, "(11-20)": 0.138, "(10-11)": 0.138}}, "PBEsol": {"rho_lambda_1e-16_ohm_m2": {"along a": 57.1, "along c": 54.1, "mean": 56.1}, "mean_speed_1e5_m_s": 3.02, "ballistic_conductance_1e15_S_m2": {"(0001)": 0.127, "(10-10)": 0.13, "(11-20)": 0.13, "(10-11)": 0.13}}, "LAK": {"rho_lambda_1e-16_ohm_m2": {"along a": 51.9, "along c": 47.2, "mean": 50.2}, "mean_speed_1e5_m_s": 3.26, "ballistic_conductance_1e15_S_m2": {"(0001)": 0.143, "(10-10)": 0.144, "(11-20)": 0.144, "(10-11)": 0.144}}, "HSE06": {"rho_lambda_1e-16_ohm_m2": {"along a": 52.6, "along c": 51.9, "mean": 52.4}, "mean_speed_1e5_m_s": 3.95, "ballistic_conductance_1e15_S_m2": {"(0001)": 0.132, "(10-10)": 0.14, "(11-20)": 0.141, "(10-11)": 0.141}}}, "at_0_K": {"Hall_coefficient_1e-10_m3_C": {"r²SCAN": {"equal_mean_free_paths": {"field along a": 10.7, "field along c": 0.463, "mean": 7.32}, "equal_relaxation_times": {"field along a": -20.7, "field along c": -9.99, "mean": -17.1}}, "PBEsol": {"equal_mean_free_paths": {"field along a": 13.5, "field along c": 4.84, "mean": 10.6}, "equal_relaxation_times": {"field along a": -21.5, "field along c": -4.8, "mean": -15.9}}, "LAK": {"equal_mean_free_paths": {"field along a": 8.18, "field along c": 0.421, "mean": 5.59}, "equal_relaxation_times": {"field along a": -20.3, "field along c": -12.0, "mean": -17.5}}, "HSE06": {"equal_mean_free_paths": {"field along a": 12.5, "field along c": 33.3, "mean": 19.4}, "equal_relaxation_times": {"field along a": -13.1, "field along c": 25.1, "mean": -0.327}}}, "largest_change_of_a_component_with_finer_meshes_and_sheets_in_r²SCAN": {"equal_mean_free_paths": {"1e-10_m3_C": 0.039, "percent_of_the_largest_component": 0.4}, "equal_relaxation_times": {"1e-10_m3_C": 0.092, "percent_of_the_largest_component": 0.4}}}, "copper_calculated_likewise": {"Hall_coefficient_at_295_K_1e-10_m3_C": {"with_the_phonons'_scattering": {"r²SCAN": -0.399, "PBEsol": -0.389, "RPBE": -0.477}, "equal_mean_free_paths": {"r²SCAN": -0.357, "PBEsol": -0.358, "LAK": -0.35, "HSE06": -0.375}, "equal_relaxation_times": {"r²SCAN": -0.452, "PBEsol": -0.453, "LAK": -0.444, "HSE06": -0.472}}, "transverse_magnetoresistance_at_100_T_nm_percent": {"r²SCAN": 0.027, "PBEsol": 0.027, "LAK": 0.027, "HSE06": 0.028}}, "structure_in_r²SCAN": {"conventional_cell": {"lengths_A": [2.9799, 2.9799, 23.4058], "angles_deg": [90.0, 90.0, 120.0]}, "primitive_vectors_A": [[2.9799, 0.0, 0.0], [-1.49, 2.5807, 0.0], [0.0, 0.0, 23.4058]], "fractional_sites": [["Al", 0.3333, 0.6667, 0.25], ["Al", 0.6667, 0.3333, 0.75], ["Ti", 0.0, 0.0, 0.1543], ["Ti", 0.0, 0.0, 0.6543], ["Ti", 0.0, 0.0, 0.8457], ["Ti", 0.0, 0.0, 0.3457], ["Ti", 0.3333, 0.6667, 0.0538], ["Ti", 0.6667, 0.3333, 0.5538], ["Ti", 0.6667, 0.3333, 0.9462], ["Ti", 0.3333, 0.6667, 0.4462], ["N", 0.0, 0.0, 0.0], ["N", 0.0, 0.0, 0.5], ["N", 0.3333, 0.6667, 0.6052], ["N", 0.6667, 0.3333, 0.1052], ["N", 0.6667, 0.3333, 0.3948], ["N", 0.3333, 0.6667, 0.8948]]}, "notes_on_the_results": {"doubts": ["For a field along at least one axis, the Hall coefficient's sign depends on the scattering.", "In r²SCAN its bands' parts of the mean Hall coefficient for equal paths nearly cancel, so unequal scattering could change even its sign.", "In LAK and HSE06 the Hall tensor's terms change sharply with energy, which our row of energies may not resolve, so at 295 K it may be 10% off or more."]}, "run_times": ["r²SCAN relaxation of the crystal, with a search for lower electronic states, in our DFT code (16 atoms): 95 s on 32 vCPUs (AMD EPYC).", "r²SCAN Fermi sheets at 295 K, with their orbits in a magnetic field, in our DFT code (16 atoms): 256 s on 16 vCPUs (Intel Xeon).", "r²SCAN Fermi sheets at 0 K, with their orbits in a magnetic field, in our DFT code, 2 runs (16 atoms): 38 to 88 s each on 16 vCPUs (AMD EPYC 9755, Intel Xeon).", "PBEsol Fermi sheets at 295 K, with their orbits in a magnetic field, in our DFT code (16 atoms): 185 s on 16 vCPUs (AMD EPYC).", "PBEsol Fermi sheets at 0 K, with their orbits in a magnetic field, in our DFT code (16 atoms): 62 s on 16 vCPUs (Intel Xeon).", "LAK Fermi sheets at 295 K, with their orbits in a magnetic field, in our DFT code (16 atoms): 258 s on 16 vCPUs (AMD EPYC).", "LAK Fermi sheets at 0 K, with their orbits in a magnetic field, in our DFT code (16 atoms): 22 s on 16 vCPUs (AMD EPYC).", "HSE06 Fermi sheets at 295 K, with their orbits in a magnetic field, in our DFT code (16 atoms): 721 s on 16 vCPUs (Intel Xeon).", "HSE06 Fermi sheets at 0 K, with their orbits in a magnetic field, in our DFT code (16 atoms): 111 s on 16 vCPUs (AMD EPYC).", "r²SCAN Fermi sheets at 295 K, for the sum over their triangles, in our DFT code (16 atoms): 91 s on 16 vCPUs (AMD EPYC).", "PBEsol Fermi sheets at 295 K, for the sum over their triangles, in our DFT code (16 atoms): 77 s on 16 vCPUs (AMD EPYC).", "LAK Fermi sheets at 295 K, for the sum over their triangles, in our DFT code (16 atoms): 107 s on 16 vCPUs (AMD EPYC).", "HSE06 Fermi sheets at 295 K, for the sum over their triangles, in our DFT code (16 atoms): 304 s on 16 vCPUs (AMD EPYC)."]}